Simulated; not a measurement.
{"formula": "Ca3Au2Si3", "space_group": "Cmcm", "property": "optical response and colour of a metal", "method": {"name": "r²SCAN", "program": "dft", "known_error": "In our tests on 21 metals, its reflectance near 633 nm missed the measured one by 4 percentage points in the median, but by 19 to 28 in copper, TiN and AuAl₂, and in an earlier test by 38 in VN."}, "notes": ["The spectrum is that of independent particles, without local fields or spin–orbit coupling. The free electrons' damping isn't calculated, but taken as 0.1 eV. The transitions between bands are smeared by 0.1 eV, and their lifetimes, which would smooth peaks and dips, are left out.", "A reflectance is a flat surface's at normal incidence, and the colour is that of its mirror reflection in daylight. They and ε are means over polarisations. The film is free-standing and has that mean ε, and the sunlight is AM1.5G. The sphere is far smaller than the wavelength, and a value for a range is a mean over photon energy.", "r²SCAN puts the filled d bands of Au too high, so any transitions from them begin too low, in a true metal by some tenths of an eV.", "The lowest plasmon is taken as the first energy at which ε₁ rises through zero with an ε₂ under 2, or under 5 if that zero is sharp. The strongest peak of energy loss can lie far higher. Over 8 eV ε₁ often grazes zero, so the plasmon can be many eV wide, and another zero could have counted. Its energy hasn't been tested against measurement."], "structure": {"cell": {"a": 4.297, "b": 10.865, "c": 15.178}, "sites": [["Ca", "4c", 0, 0.0838, 0.25], ["Ca", "8f", 0, 0.365, 0.1014], ["Au", "8f", 0, 0.346, 0.6138], ["Si", "4c", 0, 0.7922, 0.25], ["Si", "8f", 0, 0.0814, 0.0482]], "relaxed_in": "r²SCAN", "starting_structure": "a calculated one from the Alexandria database"}, "values": {"unscreened_plasma_energy_of_free_electrons_eV": 3.12, "least_unscreened_plasma_energy_over_polarisations_eV": 1.63, "polarisation_of_plasmon_and_onset": "along a", "lowest_plasmon_eV": 13.67, "interband_onset_eV": null, "reflectance_percent": {"450 nm": 46, "550 nm": 49, "633 nm": 45, "650 nm": 45}, "permittivity_at_633_nm": {"ε1": 5.1, "ε2": 16}, "interband_ε2": {"0.5 eV": 22, "0.75 eV": 17, "1 eV": 16, "1.25 eV": 18, "1.5 eV": 14, "2 eV": 16, "3 eV": 9.8, "5 eV": 6.9}, "colour_CIELAB": {"L*": 75, "a*": -3, "b*": 2, "C*": 4}, "sunlight_absorbed_by_an_opaque_piece_percent": 52, "daylight_through_a_10_nm_film_percent": 28, "width_of_hyperbolic_range_eV": 0.0, "absorption_of_a_small_sphere_in_water_um2_per_um3": {"400 to 700 nm": 18, "700 to 1350 nm": 7.5}, "mean_interband_ε2_from_800_to_2500_nm": 17}, "ground_state": {"method": "r²SCAN", "program": "dft", "energy_above_hull_meV_per_atom": 39, "magnetic_order": "none"}, "notes_on_the_results": {"notes": ["The free electrons' plasma energy is 3.12 eV (4.2 along a, 3.0 along b and 1.6 along c). The plasmon is given for light polarised along a, where the crystal conducts best. That polarisation's ε₁ first rises through zero at 1.44 eV, but with an ε₂ of 9.6 that is too damped to count as a plasmon. The lowest zero that is sharp, or has little loss, is the plasmon at 13.67 eV.", "For light polarised along a, the ε₂ of the transitions between bands is already over 1 at 0.3 eV, the lowest energy that is looked at, so no onset is given. A clear window, in which it stays under 1 just above the plasmon, is looked for only where the plasmon lies under 5 eV.", "At 633 nm, by axis, ε is 8.0 + 12i along a, 3.5 + 13i along b and 3.8 + 22i along c. Depending on the polarisation, it reflects 39% along a, 43% along b and 52% along c, a contrast of 13 points.", "The absorption of a small sphere of it in water has no strong, clear peak between 0.5 and 5 eV, but rises to 62 μm² per μm³ by 5 eV. The sphere's plasmon needs ε₁ near −3.5 and a small ε₂.", "From 2.16 eV to 3.97 eV, ε₁ is negative for one polarisation and positive for another, and that is the widest of several such stretches. But to count as hyperbolic it has to be larger in size than ε₂ in both, and no such range is 0.05 eV wide. Within that stretch it comes nearest at 2.92 eV, where ε is 2.1 + 11i along a, −0.96 + 8.8i along b and −2.5 + 10i along c."]}, "run_times": {"this_property": ["r²SCAN single point with independent-particle optics (16 atoms, 160 k-points, 40-point k-mesh for the optics, 212 bands, k·p interpolation between the k-points): 2.6 min on 4 vCPUs (AMD EPYC)."]}}